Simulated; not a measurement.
{"formula": "AgCd2AlSe4", "space_group": "I-42m", "property": "Seebeck coefficient against doping and temperature", "of": {"carriers": "electrons"}, "method": {"name": "Boltzmann equation at a constant relaxation time, on HSE06's bands with spin–orbit coupling, as our own script fitted them to its levels and r²SCAN's", "program": "The DFT code and BoltzTraP2 26.3.1"}, "notes": ["BoltzTraP2 interpolated the bands from 199 k-points that symmetry leaves distinct, and misses further points near the edges by about 2 meV.", "Each mass is that of one parabolic band with as many electrons and the same conductivity or Seebeck coefficient.", "The values without an axis are for grains of all orientations side by side.", "While one sign of carrier conducts, the coefficient depends on how the relaxation time changes with energy, and not on its length. The second set of values has scattering in proportion to the density of states, which in doped crystals missed measurements by more, nearly always falling short, and sometimes had the wrong sign.", "The highest power factor is sought among the dopings of 10¹⁷ to 10²¹ per cm³ that give the coefficient the carriers' own sign, and leave the Fermi level within 0.5 eV of the gap.", "Doping only moves the Fermi level in the static crystal's bands, which is crude at 10²¹ per cm³. Phonon drag and polarons are left out, and whether the crystal can be so doped or so heated isn't calculated.", "The remaining notes are on the crystal's structure and ground state.", "r²SCAN+rVV10 puts Cu's and Ag's filled d levels too high, so such a compound's gap is typically 0.6 to 1.1 eV too narrow, and can close."], "caution": "Some of these results are doubtful; see the notes after them.", "structure": {"cell": {"a": 6.048, "c": 11.497}, "sites": [["Ag", "2a", 0, 0, 0], ["Cd", "4d", 0, 0.5, 0.25], ["Al", "2b", 0, 0, 0.5], ["Se", "8i", 0.2317, 0.2317, 0.3836]], "relaxed_in": "r²SCAN+rVV10", "starting_structure": "a calculated one, made by putting other elements into a structure from the Materials Project or the Crystallography Open Database and relaxing it with the learned potential PET-OMat"}, "values": {"net_doping_per_cm3": [1e+18, 1e+19, 1e+20, 1e+21], "seebeck_coefficient_microvolt_per_K": {"300 K": [-249, -90, -24, null], "600 K": [-338, -157, -48, null], "900 K": [-394, -206, -71, null]}, "seebeck_coefficient_with_scattering_by_density_of_states_microvolt_per_K": {"300 K": [-200, -57, -8, null], "600 K": [-284, -110, -16, null], "900 K": [-336, -151, -28, null]}, "seebeck_coefficient_by_axis_microvolt_per_K": {"a": {"300 K": [-249, -90, -24, null], "600 K": [-338, -158, -48, null], "900 K": [-394, -206, -71, null]}, "c": {"300 K": [-248, -90, -24, null], "600 K": [-338, -157, -48, null], "900 K": [-393, -205, -71, null]}}, "conductivity_over_relaxation_time_1e18_per_ohm_m_s": {"300 K": [0.19, 1.7, 13, null], "600 K": [0.17, 1.7, 13, null], "900 K": [0.16, 1.6, 13, null]}, "conductivity_over_relaxation_time_by_axis_1e18_per_ohm_m_s": {"a": {"300 K": [0.19, 1.7, 13, null], "600 K": [0.17, 1.7, 13, null], "900 K": [0.16, 1.6, 13, null]}, "c": {"300 K": [0.19, 1.7, 13, null], "600 K": [0.17, 1.7, 13, null], "900 K": [0.16, 1.6, 12, null]}}, "fermi_level_above_the_conduction_band_bottom_eV": {"300 K": [0.0, 0.11, 0.44, null], "600 K": [-0.07, 0.08, 0.43, null], "900 K": [-0.16, 0.05, 0.42, null]}, "conductivity_mass_in_electron_masses": {"300 K": [0.15, 0.16, 0.22, null], "600 K": [0.16, 0.17, 0.22, null], "900 K": [0.17, 0.18, 0.22, null]}, "seebeck_mass_in_electron_masses": {"300 K": [0.14, 0.15, 0.17, null], "600 K": [0.15, 0.15, 0.17, null], "900 K": [0.15, 0.16, 0.18, null]}, "highest_power_factor_over_relaxation_time_1e10_W_per_m_K2_s": {"300 K": 1.5, "600 K": 4.2, "900 K": 7.5}, "doping_at_that_power_factor_per_cm3": {"300 K": 5e+18, "600 K": 1e+19, "900 K": 3e+19}, "seebeck_coefficient_at_that_power_factor_microvolt_per_K": {"300 K": -132, "600 K": -135, "900 K": -136}, "gap_of_these_bands_eV": 1.79}, "ground_state": {"method": "r²SCAN+rVV10", "program": "dft", "energy_above_hull_meV_per_atom": 0, "magnetic_order": "none"}, "notes_on_the_results": {"notes": ["The bands are r²SCAN's, corrected by a fit to HSE06's own levels at 36 k-points. Near the edges the fit misses a point that is left out of it by about 2 meV, on average.", "The bands have a gap of 1.79 eV, against a gap of 1.28 eV in r²SCAN with spin–orbit coupling.", "Within 0.3 eV of their bottom, the conduction bands have minima at Γ (one valley).", "A null Seebeck coefficient at one doping is where the Fermi level would lie over 0.5 eV beyond the gap, which wasn't calculated."], "on_the_method": {"known_error": "In our only tests with gaps over 1 eV in r²SCAN, on three oxides and TiCoSb, whose gaps reach 2.2 eV, it fell short of all 14 measured coefficients, typically by a third."}}, "run_times": {"this_property": ["r²SCAN single point, 2 runs (8 atoms): 8 s (75 k-points) and 16 s (200 k-points) on 4 vCPUs (AMD EPYC).", "r²SCAN single point with band energies, 2 runs (8 atoms, 75 k-points): 9 s (bands at 3 k-points) and 17 s (bands at 49 k-points) on 4 vCPUs (AMD EPYC).", "r²SCAN+SOC single point with band energies, 4 runs (8 atoms, 75 k-points): from 15 s (bands at 16 k-points) to 44 s (bands at 116 k-points) on 16 vCPUs (AMD EPYC), summing to 1.9 min.", "r²SCAN+SOC single point with band energies, 3 runs (8 atoms, 75 k-points): from 25 s (bands at 2 k-points) to 39 s (bands at 8 k-points) on 4 vCPUs (AMD EPYC), summing to 95 s.", "Gaussian-process model of a hybrid's correction to the bands, 3 runs: 1 to 2 s each on 4 vCPUs, summing to 5 s.", "HSE06+SOC single point with band energies, 2 runs (8 atoms, 16 k-points, light settings): 3.6 min (bands at 18 k-points) and 3.8 min (bands at 13 k-points) on 16 vCPUs (AMD EPYC).", "BoltzTraP2, band interpolation and Boltzmann transport (8 atoms, 10 bands, 199 irreducible k-points): 15 s on 4 vCPUs (Intel Xeon).", "BoltzTraP2, band interpolation and search for valleys (8 atoms, 10 bands, 199 irreducible k-points): 11 s on 4 vCPUs (Intel Xeon).", "Together these used 2.7 vCPU-hours."]}}